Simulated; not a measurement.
{"formula": "Ba2MnScSe5", "space_group": "Cmc2_1", "property": "electric field gradients and quadrupole couplings", "method": {"name": "r²SCAN+rVV10", "program": "dft", "known_error": "In our tests on 74 crystals, none a known magnet or with a U, 83 quadrupole couplings lay typically 10% from the measured ones, but small ones can be far off, and in four salts with nearly degenerate d orbitals Fe's Mössbauer splittings were mostly 1.6 to 3 times too large."}, "notes": ["The gradients are for atoms at rest. Vzz is the tensor's principal value of largest size. A coupling is the size of eQVzz/h, for the isotope's tabulated quadrupole moment Q (Stone, IAEA, INDC(NDS)-0833, 2021). A site's number counts its element's sites in the structure's order.", "The gradients are those of the magnetic state, whose order, uneven filling of the orbitals or slight distortion can give a site a gradient or an asymmetry that the structure's symmetry forbids. Where it makes a site's atoms differ, the largest is given. An NQR line leaves out the hyperfine field of that order, which would split it.", "The remaining notes are on the crystal's structure and ground state.", "Without a U, r²SCAN+rVV10 can turn an insulating sulfide or selenide with moments into a metal, as r²SCAN did GaV₄S₈ in our tests, though most such metals had no gap in HSE06 either.", "r²SCAN+rVV10 can give a metal moments that are too large, or that the real one lacks, and can choose the wrong order."], "caution": "Some of these results are doubtful; see the notes after them.", "values": {"sites": {"Ba1": {"Vzz_1e21_V_per_m2": 4.04, "asymmetry": 0.41, "isotope": "137Ba", "quadrupole_coupling_size_MHz": 23.0, "highest_NQR_line_MHz": 11.8}, "Ba2": {"Vzz_1e21_V_per_m2": -6.51, "asymmetry": 0.43, "isotope": "137Ba", "quadrupole_coupling_size_MHz": 37.1, "highest_NQR_line_MHz": 19.1}, "Mn": {"Vzz_1e21_V_per_m2": 1.08, "asymmetry": 0.37, "isotope": "55Mn", "quadrupole_coupling_size_MHz": 8.59, "highest_NQR_line_MHz": 2.51}, "Sc": {"Vzz_1e21_V_per_m2": 1.43, "asymmetry": 0.77, "Vzz_axis": "at 84° to its shortest bond (to Se)", "isotope": "45Sc", "quadrupole_coupling_size_MHz": 7.58, "highest_NQR_line_MHz": 1.52}, "Se1": {"Vzz_1e21_V_per_m2": -4.9, "asymmetry": 0.82}, "Se2": {"Vzz_1e21_V_per_m2": 5.2, "asymmetry": 0.8}, "Se3": {"Vzz_1e21_V_per_m2": -5.47, "asymmetry": 0.9}, "Se4": {"Vzz_1e21_V_per_m2": 3.18, "asymmetry": 0.85}, "Se5": {"Vzz_1e21_V_per_m2": 12.4, "asymmetry": 0.42}}}, "structure": {"cell": {"a": 4.166, "b": 18.368, "c": 13.061}, "sites": [["Ba", "4a", 0, 0.129, 0], ["Ba", "4a", 0, 0.1235, 0.3662], ["Mn", "4a", 0, 0.4414, 0.1122], ["Sc", "4a", 0, 0.2027, 0.7006], ["Se", "4a", 0, 0.0451, 0.7104], ["Se", "4a", 0, 0.2999, 0.3339], ["Se", "4a", 0, 0.312, 0.0559], ["Se", "4a", 0, 0.3434, 0.6841], ["Se", "4a", 0, 0.4994, 0.9487]], "relaxed_in": "r²SCAN+rVV10", "starting_structure": "a calculated one from the Alexandria database"}, "ground_state": {"method": "r²SCAN+rVV10", "program": "dft", "energy_above_hull_meV_per_atom": 48, "magnetic_order": "ferromagnetic"}, "notes_on_the_results": {"notes": ["At Ba1, Ba2, Mn, Se1, Se2, Se3, Se4 and Se5, a coarser mesh of k-points may change the gradient by up to a quarter, or by 0.04 × 10²¹ V/m² where it is small.", "Where the asymmetry is near 1, Vzz's sign and axis say little."]}, "run_times": {"this_property": ["r²SCAN+rVV10 single point with electric field gradients, 2 runs (18 atoms, spin-polarised): 2.6 min (180 k-points) and 4.2 min (432 k-points) on 16 vCPUs (AMD EPYC)."]}}